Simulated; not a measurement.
{"formula": "Cs2Th(SH)2S2", "space_group": "P-1", "property": "electric field gradients and quadrupole couplings", "method": {"name": "r²SCAN+rVV10", "program": "dft", "known_error": "In our tests on 74 crystals, 83 quadrupole couplings of various elements lay typically 10% from the measured ones, and within 25% four times in five, though small ones can be far off."}, "notes": ["The gradients are for atoms at rest. Vzz is the tensor's principal value of largest size. A coupling is the size of eQVzz/h, for the isotope's tabulated quadrupole moment Q (Stone, IAEA, INDC(NDS)-0833, 2021). A site's number counts its element's sites in the structure's order.", "Spin–orbit coupling is left out, which can move the gradients at and beside Th. In our tests it moved some heavy elements' by next to nothing, and Bi's in Bi₂Se₃ by over half.", "We haven't compared a gradient at Th with measurement, so the known error doesn't cover it.", "Our tests had no ²H.", "The remaining notes are on the crystal's structure and ground state.", "The gap in r²SCAN+rVV10 is typically 20 to 30% too narrow, by our tests."], "values": {"sites": {"Cs": {"Vzz_1e21_V_per_m2": 5.77, "asymmetry": 0.25, "isotope": "133Cs", "quadrupole_coupling_size_MHz": 0.479, "highest_NQR_line_MHz": 0.102}, "Th": {"Vzz_1e21_V_per_m2": -22.7, "asymmetry": 0.7, "isotope": "229Th", "quadrupole_coupling_size_MHz": 1709, "highest_NQR_line_MHz": 475}, "H": {"Vzz_1e21_V_per_m2": 2.17, "asymmetry": 0.04, "isotope": "2H", "quadrupole_coupling_size_MHz": 0.15, "highest_NQR_line_MHz": 0.114}, "S1": {"Vzz_1e21_V_per_m2": 17.5, "asymmetry": 0.08, "Vzz_axis": "towards a neighbouring H", "isotope": "33S", "quadrupole_coupling_size_MHz": 29.4, "highest_NQR_line_MHz": 14.7}, "S2": {"Vzz_1e21_V_per_m2": 1.47, "asymmetry": 0.55, "Vzz_axis": "at 89° to its shortest bond (to Th)", "isotope": "33S", "quadrupole_coupling_size_MHz": 2.46, "highest_NQR_line_MHz": 1.29}}}, "structure": {"cell": {"a": 4.118, "b": 7.56, "c": 9.081, "alpha": 112.73, "beta": 102.71, "gamma": 91.06}, "sites": [["Cs", "2i", 0.1449, 0.6307, 0.2798], ["Th", "1a", 0, 0, 0], ["H", "2i", 0.1453, 0.8905, 0.6543], ["S", "2i", 0.174, 0.167, 0.3554], ["S", "2i", 0.4963, 0.757, -0.0006]], "relaxed_in": "r²SCAN+rVV10", "starting_structure": "a calculated one from the Alexandria database"}, "ground_state": {"method": "r²SCAN+rVV10", "program": "dft", "energy_above_hull_meV_per_atom": 32, "magnetic_order": "none"}, "notes_on_the_results": {"notes": ["By Löwdin's projections, S1's p orbital along the axis of Vzz holds 1.21 electrons, and the two across it 1.71 each on average; S2's p orbital along the axis of Vzz holds 1.59 electrons, and the two across it 1.55 each on average. These counts move charge from anions to cations, so they compare only between sites with like neighbours, and to about 0.03 electron. In our tests such counts followed large changes of a gradient, but not always those of about 10%."]}, "run_times": {"this_property": ["r²SCAN+rVV10 single point with electric field gradients (9 atoms, 160 k-points): 14 s on 16 vCPUs (Intel Xeon).", "r²SCAN+rVV10 single point (9 atoms, 160 k-points): 14 s on 16 vCPUs (Intel Xeon).", "Together these used 7.5 vCPU-minutes."]}}